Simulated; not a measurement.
{"formula": "BaTb2O4", "space_group": "Pnma", "property": "lattice thermal conductivity", "of": {"temperature_K": 600}, "method": {"name": "the phonons' Boltzmann equation with three-phonon, four-phonon and isotope scattering, and wave-like tunnelling between branches, on forces from r²SCAN", "program": "Our DFT code, phono3py 4.13 and FourPhonon 1.3, with our own scripts for the force constants", "known_error": "In our test of r²SCAN near 300 K on 7 crystals with such strongly damped phonons, it was typically a factor of 1.4 from the measured value, and mostly too low."}, "notes": ["The crystal is taken as perfectly ordered, and any mixing of its elements on one kind of site, as in a solid solution, would usually lower the conductivity, and greatly if their masses differ widely.", "The conductivity is a mean over directions, for the perfect lattice as it is at 0 K, whether or not that survives to this temperature.", "The force constants were fitted to the forces in 50 randomly displaced supercells, with Born charges found by perturbation theory in our DFT code with r²SCAN.", "The strongest bonds set the cubic forces' share, which says little of a loosely held atom.", "The carriers' medians are weighted by the heat that each mode carries, and that of the free path needn't be the product of the other two. These medians follow whichever modes still carry the heat, so more scattering can raise them.", "The carriers' speed along a direction is only its part that way, and the figures that name no direction are of the mean.", "Branches are counted from the lowest at each wavevector.", "The phonons' mesh has 195 wavevectors, and a listed mode's share of the heat is that of all its equivalent wavevectors together. The modes nearest Γ also stand for the longer waves that the mesh misses, so their shares, and those of the lowest frequencies, depend on the mesh.", "Tunnelling between branches is in the conductivity, and is left out of the shares of the heat and of the medians.", "The 4f levels of Tb, which scatter phonons and hold heat in a real crystal, are left out.", "An element's sites are numbered in the order in which the structure lists them.", "Wavevectors q are in the reciprocal axes of the conventional cell.", "Our tests of these vibrations against measurement had no crystal with a partly filled 4f shell in the core.", "The remaining notes are on the crystal's structure and ground state.", "Tb is calculated as trivalent, with its 4f electrons held in the core, so their moment and levels are left out. Its PAW file is pslibrary's, regenerated with an added f projector that was set by agreement with VASP.", "Tb's filled 4f level can really lie above the anions' bands, and narrow the gap greatly.", "The gap in r²SCAN is usually too narrow, unless a real 4f level lies inside it."], "caution": "Some of these results are doubtful; see the notes after them.", "structure": {"cell": {"a": 10.44, "b": 3.476, "c": 12.169}, "sites": [["Ba", "4c", 0.2473, 0.25, 0.1487], ["Tb", "4c", 0.0749, 0.25, 0.3889], ["Tb", "4c", 0.0775, 0.25, 0.8904], ["O", "4c", 0.0706, 0.25, 0.5747], ["O", "4c", 0.29, 0.25, 0.8391], ["O", "4c", 0.3831, 0.25, 0.5183], ["O", "4c", 0.482, 0.25, 0.2827]], "relaxed_in": "r²SCAN", "starting_structure": "a calculated one from the Materials Project"}, "values": {"conductivity_W_per_m_K": 2.8, "conductivity_by_axis_W_per_m_K": {"a": 2.2, "b": 4.2, "c": 1.9}, "isotopically_pure_conductivity_W_per_m_K": 2.8, "conductivity_in_100_nm_grains_W_per_m_K": 2.3, "conductivity_by_axis_within_one_100_nm_grain_W_per_m_K": {"a": 1.7, "b": 3.5, "c": 1.6}, "frequency_below_which_heat_is_carried_in_100_nm_grains_cm-1": {"50%": 67, "90%": 144}, "percent_of_heat_by_the_lowest_three_branches_in_100_nm_grains": 40, "lattice_thermal_diffusivity_mm2_per_s": 1.1, "isochoric_heat_capacity_MJ_per_m3_K": 2.52, "heat_carriers": {"median_free_path_nm": 16, "median_speed_km_per_s": 2.5, "median_lifetime_ps": 5.8, "percent_of_heat_capacity_that_carries_half_the_heat": 0.93}, "heat_carriers_along_the_best_direction": {"median_speed_km_per_s": 1.9, "median_lifetime_ps": 2.9, "percent_of_heat_capacity_that_carries_half_the_heat": 1.6}, "heat_carriers_along_the_worst_direction": {"median_speed_km_per_s": 2.0, "median_lifetime_ps": 11, "percent_of_heat_capacity_that_carries_half_the_heat": 0.2}, "frequency_below_which_heat_is_carried_cm-1": {"50%": 56, "90%": 134}, "percent_of_heat_by_frequency_cm-1": {"0 to 20": 5, "20 to 40": 25, "40 to 60": 24, "60 to 80": 11, "80 to 100": 10, "100 to 120": 9, "120 to 140": 7, "140 to 160": 3, "160 to 180": 1, "180 to 200": 1, "over 200": 4}, "percent_of_heat_by_branch": {"1": 16, "2": 21, "3": 13, "4": 5, "5": 6, "6": 1, "7 to 84": 39}, "modes_that_carry_the_most_heat": [{"branch": 3, "at": "q = (0, 1/13, 0)", "equivalent_wavevectors": 2, "frequency_cm-1": 42, "speed_km_per_s": 5.6, "lifetime_ps": 20, "percent_of_heat": 4.5}, {"branch": 3, "at": "q = (1/5, 1/13, 0)", "equivalent_wavevectors": 4, "frequency_cm-1": 50, "speed_km_per_s": 5.0, "lifetime_ps": 9.9, "percent_of_heat": 3.1}, {"branch": 2, "at": "q = (1/5, 1/13, 1/3)", "equivalent_wavevectors": 8, "frequency_cm-1": 40, "speed_km_per_s": 2.8, "lifetime_ps": 14, "percent_of_heat": 2.8}, {"branch": 2, "at": "q = (0, 1/13, 1/3)", "equivalent_wavevectors": 4, "frequency_cm-1": 34, "speed_km_per_s": 2.7, "lifetime_ps": 21, "percent_of_heat": 2.3}, {"branch": 3, "at": "q = (1/5, 0, 0)", "equivalent_wavevectors": 2, "frequency_cm-1": 31, "speed_km_per_s": 4.8, "lifetime_ps": 16, "percent_of_heat": 2.3}, {"branch": 2, "at": "q = (0, 0, 1/3)", "equivalent_wavevectors": 2, "frequency_cm-1": 25, "speed_km_per_s": 2.7, "lifetime_ps": 29, "percent_of_heat": 2.1}, {"branch": 2, "at": "q = (1/5, 1/13, 0)", "equivalent_wavevectors": 4, "frequency_cm-1": 29, "speed_km_per_s": 3.0, "lifetime_ps": 19, "percent_of_heat": 2.1}, {"branch": 2, "at": "q = (1/5, 0, 0)", "equivalent_wavevectors": 2, "frequency_cm-1": 18, "speed_km_per_s": 2.7, "lifetime_ps": 45, "percent_of_heat": 2.0}], "heat_capacity_weighted_anharmonic_linewidth_percent_of_frequency": 5.5, "cubic_forces_at_classical_thermal_displacements_percent_of_harmonic": 22, "four_phonon_percent_of_heat_carrying_phonons_scattering": 10, "tunnelling_percent_of_conductivity": 19}, "ground_state": {"method": "r²SCAN", "program": "our DFT code", "energy_above_hull_meV_per_atom": 0, "magnetic_order_without_4f_moments": "none"}, "notes_on_the_results": {"notes": ["The conductivity would be 9% higher without four-phonon scattering, and unchanged in the relaxation-time approximation.", "Our own correction for the longest sound waves, which phono3py's mesh samples poorly, gives 12% of the conductivity.", "The grains' walls are taken to scatter every phonon. The conductivity in grains includes 0.53 W/(m K) of tunnelling, which was calculated again with the walls' scattering added to the modes' widths. The values by axis within one grain include tunnelling.", "Tunnelling isn't calculated again for the mean values without four-phonon scattering and with one isotope of each element, but is held at 0.53 W/(m K).", "By the fitted force constants, the lowest optical mode at Γ is 50 cm⁻¹, moving the atoms mostly along b, with 55% of its kinetic energy on Tb (53% on Tb1) and 39% on Ba; and the lowest mode of the waves that double the cell, at q = (0, 0, 1/2), is 35 cm⁻¹, moving the atoms mostly along b, with 58% of its kinetic energy on Tb (34% on Tb1 and 24% on Tb2) and 32% on Ba. Under 40 cm⁻¹ the fit can be off by tens of cm⁻¹, and can hide a weak instability. A mode can be low because its atoms are heavy, so these shares needn't show which atom is held most loosely.", "At 600 K its phonons are strongly damped. Heat then also shifts their frequencies, which is left out, and can change the value by a third or more.", "A separate calculation of its harmonic spectrum, by frozen waves, found no imaginary mode at its own wavevectors.", "The remaining notes are on the crystal's structure and ground state.", "Learned potentials relaxed some other structures of this formula and put them higher, and DFT didn't calculate them, so one may still be lower."]}, "run_times": {"this_property": ["Drawing of randomly displaced supercells: 2 s on 4 vCPUs (Intel Xeon).", "Our DFT code, r²SCAN single point, 54 runs: from 10 s (84 atoms, 4 k-points) to 38 s (140 atoms, 4 k-points) on 16 vCPUs (AMD EPYC), summing to 15 min.", "Our DFT code, r²SCAN DFPT permittivity and Born charges with their ground state (28 atoms, 24 k-points, 24-point k-mesh for the field's response in a reduced basis): 3.7 min on 16 vCPUs (AMD EPYC).", "phono3py and FourPhonon, phonon Boltzmann transport with three-phonon scattering and randomly sampled four-phonon processes, after a fit of force constants to given forces (28 atoms, 195 three-phonon q-points): 7.4 min on 16 vCPUs (Intel Xeon).", "Together these used 6.9 vCPU-hours."]}}